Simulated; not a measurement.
{"formula": "TlCeO(PO4)", "space_group": "C2/c", "property": "relaxed structure and formation energy", "method": {"name": "r²SCAN", "program": "our DFT code", "known_error": "On oxides and halides in our tests, it missed measured formation enthalpies by 0.07 eV per atom and volumes by 1% on average. Its competing phases and elements may have used any of our builds. Put on one zero, their energies agreed within 0.13 meV per atom in nine of ten, but about one magnetic run in fifty ended in another state."}, "notes": ["A learned potential took the relaxation's first steps, and DFT finished it. No distortion of lower symmetry was looked for, except any that an order of spins or orbitals brings, so the crystal may be unstable against one.", "The values with spin–orbit coupling rest on a further run, with no atom moved. All the others leave it out. In our tests on six compounds, our DFT code and VASP differed by 0.01 eV per atom on average in the coupling's effect on the formation energy.", "The hull is built from a list of measured and predicted phases of these elements, in the same method. Most of those were relaxed by a learned potential and then loosely by DFT, which in a few left the potential's cell as it was.", "Without spin–orbit coupling, which lowers free atoms of Tl, Pb, Bi and Po, the cohesive energy is too high.", "A label such as O1 counts that element's sites, in the structure's order.", "The formation energy is relative to hcp Tl, fcc Ce, black P (measured enthalpies usually start from red P or else from white P, which lies higher) and O₂ molecules.", "Our list of phases has no other structure of this formula, so none was compared.", "The gap in r²SCAN is typically 20 to 30% too narrow, by our tests.", "With spin–orbit coupling a gap in r²SCAN is usually too narrow, so it needn't be nearer the real one than the gap without."], "structure": {"cell": {"a": 7.315, "b": 9.84, "c": 7.941, "beta": 115.78}, "sites": [["Tl", "4e", 0, 0.3341, 0.25], ["Ce", "4a", 0, 0, 0], ["P", "4e", 0, 0.6893, 0.25], ["O", "4e", 0, 0.0686, 0.25], ["O", "8f", 0.0763, 0.2189, 0.6344], ["O", "8f", 0.1746, 0.4024, 0.8824]], "relaxed_in": "r²SCAN", "before_relaxation": {"source": "a calculated one from the Alexandria database", "space_group": "C2/c", "cell": {"a": 7.426, "b": 9.875, "c": 8.044, "beta": 115.77}, "sites": [["Tl", "4e", 0, 0.3336, 0.25], ["Ce", "4a", 0, 0, 0], ["P", "4e", 0, 0.6878, 0.25], ["O", "4e", 0, 0.0653, 0.25], ["O", "8f", 0.0718, 0.2198, 0.6318], ["O", "8f", 0.1753, 0.4047, 0.8784]]}}, "values": {"formation_energy_eV_per_atom": -2.622, "energy_above_hull_meV_per_atom": 52, "cohesive_energy_eV_per_atom": 5.58, "band_gap_eV": 1.71, "gap_is_direct": true, "least_direct_gap_eV": 1.71, "density_g_per_cm3": 5.88, "volume_Å3_per_atom": 16.08, "magnetic_order": "none", "formation_energy_with_spin_orbit_eV_per_atom": -2.601, "band_gap_with_spin_orbit_eV": 1.59, "least_direct_gap_with_spin_orbit_eV": 1.6, "dimensions_of_bonding": 3, "is_polar": false, "nearest_neighbours_Å": {"P–O": 1.54, "Ce–O": 2.1, "Tl–O": 2.61}, "neighbours": {"Tl": "7 O at 2.61 to 3.07 Å", "Ce": "6 O (2 at 2.10, 2 at 2.35 and 2 at 2.36 Å, the nearest two 180° apart) [CeO₆ octahedron, uneven bonds, angles 79 to 101°]", "P": "4 O (2 at 1.54 and 2 at 1.55 Å)", "O1": "2 Ce at 2.10 Å (142° apart) and 1 Tl at 2.61 Å", "O2": "1 P at 1.55 Å, 1 Ce at 2.36 Å and 2 Tl at 2.87 and 3.07 Å", "O3": "1 P at 1.54 Å, 1 Ce at 2.35 Å and 1 Tl at 2.88 Å"}, "shortest_distances_of_other_pairs_Å": {"Tl–Ce": 3.7, "Ce–Ce": 3.97}, "lowest_mixture_of_other_formulas": [{"formula": "Ce2O(PO4)2", "space_group": "Cmce", "share_of_atoms": 0.542, "formation_energy_eV_per_atom": -3.044, "structure_is_by_analogy": true}, {"formula": "Tl3PO4", "space_group": "P6_3", "share_of_atoms": 0.333, "formation_energy_eV_per_atom": -1.68, "structure_is_from": "the Materials Project"}, {"formula": "CeO2", "space_group": "Fm-3m", "share_of_atoms": 0.125, "formation_energy_eV_per_atom": -3.718, "structure_is_from": "the Materials Project"}], "energy_above_that_mixture_meV_per_atom": 52}, "notes_on_the_results": {"notes": ["Through its 7 O, Tl shares edges with 2 Tl, 4 Ce and 1 P, and corners with 4 P. Through its 6 O, Ce shares edges with 4 Tl, and corners with 2 Ce (Ce–O–Ce 142°) and 4 P. Through its 4 O, P shares an edge with 1 Tl, and corners with 4 Tl and 4 Ce.", "No moments survive from a start with parallel spins.", "The band gap is direct, at Γ. The conduction bands are as low at the zone-boundary point k = (0, 1, 0), to within 0.01 eV. Here k is in the reciprocal axes of the conventional cell."]}, "run_times": {"relaxation_and_ground_state": ["The learned potential PET-MAD, first guess at the structure, which DFT may not use (16 atoms): 12 s on 4 vCPUs (AMD EPYC).", "Our DFT code, r²SCAN single point, 2 runs (16 atoms): 15 s (30 k-points) and 32 s (45 k-points, spin-polarised) on 4 vCPUs (Intel Xeon).", "Our DFT code, r²SCAN single point (16 atoms, 180 k-points): 15 s on 16 vCPUs (Intel Xeon).", "Our DFT code, r²SCAN relaxation (16 atoms, 45 k-points, 6 steps): 11 s on 16 vCPUs (Intel Xeon).", "Our DFT code, r²SCAN single point with band energies (16 atoms, 45 k-points, bands at 106 k-points): 10 s on 16 vCPUs (Intel Xeon).", "Our DFT code, r²SCAN single point with band energies (16 atoms, 45 k-points, bands at 19 k-points): 26 s on 4 vCPUs (Intel Xeon).", "Our DFT code, r²SCAN+SOC single point with band energies, 2 runs (16 atoms, 30 k-points): 18 s (bands at 12 k-points) and 35 s (with a search for the band edges over many further k-points) on 16 vCPUs (Intel Xeon).", "Together these used 29 vCPU-minutes."]}}